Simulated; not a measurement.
{"formula": "CoSO4", "space_group": "Cmcm", "property": "orbital make-up of the electronic states", "method": {"name": "r²SCAN+U (U = 2.3 eV on Co), with Löwdin's projections of the states", "program": "our DFT code", "known_error": "In our tests on eleven compounds of Cr to Ni, VASP's U, which acts on other orbitals than our DFT code's, gave the d states 1 to 9 points more of the valence edge, in one made the lowest empty state another band's, and moved the d states' centre up by up to 0.4 eV and the anion's p down by up to 0.6 in the five where those were compared, while another choice of orbitals often changes a share by 10 to 60% of itself."}, "notes": ["Our DFT code projects the states on free atoms' orbitals, made orthogonal by Löwdin's method, and our own script averages over energy, so counts and shares are approximate.", "A shell's centre is the mean energy of the middle 80% of its filled states, over all its element's atoms, and its marks are the means around their 10% and 90% points. Its count includes its share of the bonds, so a formally empty shell has one too.", "What a shell has below the lowest energy that is counted, as in the 2s bands of N, O and F, is left out, so its count can be short.", "Energies are from the valence-band top, and states are counted down to −12 eV. A shell may have gaps between its marks, so its centre is a mean and needn't be a level. Weight in a distant band can pull a mark far out, and the centre too.", "The U lowers the filled states of the shell that it acts on and raises the empty ones, so these figures depend on its size.", "The shares of the highest filled and the lowest empty state are means over any states that are degenerate with them. Those within 0.3 eV can differ, since a flatter band nearby can outweigh that state.", "The rest of the states lies in shells that aren't named, such as most elements' outer s, or in no orbital, as between the atoms. Most metals' empty p shells aren't projected on, so their neighbours' counts and shares take in part of that weight.", "The remaining notes are on the crystal's structure and ground state.", "In our tests on oxides, the gap in r²SCAN with a U missed measured ones by 0.5 eV on average, and was about as often too wide as too narrow.", "r²SCAN+U can choose the wrong magnetic order, or give one to a crystal that really has none."], "caution": "The crystal's structure or ground state is in some doubt; see the notes after the results.", "values": {"filled_shells": {"Co 3d": {"electrons_per_atom": 7.2, "centre_eV": -2.37, "lower_mark_eV": -5.2, "upper_mark_eV": -0.3}, "S 3p": {"electrons_per_atom": 1.2, "centre_eV": -6.9, "lower_mark_eV": -7.8, "upper_mark_eV": -3.6}, "O 2p": {"electrons_per_atom": 4.9, "centre_eV": -3.7, "lower_mark_eV": -7.8, "upper_mark_eV": -0.9}}, "shares_within_0.3_eV_of_the_valence_band_top_percent": {"Co 3d": 63, "O 2p": 35, "the rest": 1}, "shares_within_0.3_eV_of_the_conduction_band_bottom_percent": {"Co 3d": 95, "O 2p": 3, "S 3p": 1, "the rest": 1}, "shares_of_the_highest_filled_state_percent": {"Co 3d": 62, "O 2p": 36, "the rest": 1}, "shares_of_the_lowest_empty_state_percent": {"Co 3d": 96, "O 2p": 3, "the rest": 1}}, "structure": {"cell": {"a": 5.19, "b": 7.905, "c": 6.536}, "sites": [["Co", "4a", 0, 0, 0], ["S", "4c", 0, 0.3508, 0.25], ["O", "8f", 0, 0.2503, 0.0624], ["O", "8g", 0.2348, 0.4616, 0.25]], "relaxed_in": "r²SCAN+U (U = 2.3 eV on Co)", "starting_structure": "a calculated one from the Materials Project"}, "ground_state": {"method": "r²SCAN+U", "program": "our DFT code", "energy_above_hull_meV_per_atom": 0, "magnetic_order": "antiferromagnetic"}, "notes_on_the_results": {"notes": ["The remaining notes are on the crystal's structure and ground state.", "The electrons with a U may settle in several states, and this is the lowest that a search found in this cell."]}, "run_times": {"this_property": ["Our DFT code, r²SCAN+U single point with density of states (24 atoms, 80 k-points, 693-point k-mesh for the density of states, spin-polarised): 36 s on 16 vCPUs (AMD EPYC)."]}}